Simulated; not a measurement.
{"formula": "Ba2Cu3AlGe4", "space_group": "P-4m2", "property": "optical response and colour of a metal", "method": {"name": "r²SCAN", "program": "dft", "known_error": "In our tests on 21 metals, its reflectance near 633 nm missed the measured one by 4 percentage points in the median, but by 19 to 28 in copper, TiN and AuAl₂, and in an earlier test by 38 in VN."}, "notes": ["The spectrum is that of independent particles, without local fields or spin–orbit coupling. The free electrons' damping isn't calculated, but taken as 0.1 eV. The transitions between bands are smeared by 0.1 eV, and their lifetimes, which would smooth peaks and dips, are left out.", "A reflectance is a flat surface's at normal incidence, and the colour is that of its mirror reflection in daylight. They and ε are means over polarisations. The film is free-standing and has that mean ε, and the sunlight is AM1.5G. The sphere is far smaller than the wavelength, and a value for a range is a mean over photon energy. The dip is the lowest clear local minimum from 390 to 750 nm, and its place is only rough.", "r²SCAN puts the filled d bands of Cu too high, so any transitions from them begin too low, in a true metal by some tenths of an eV.", "The lowest plasmon is taken as the first energy at which ε₁ rises through zero with an ε₂ under 2, or under 5 if that zero is sharp. The strongest peak of energy loss can lie far higher. Over 8 eV ε₁ often grazes zero, so the plasmon can be many eV wide, and another zero could have counted. Its energy hasn't been tested against measurement."], "structure": {"cell": {"a": 4.346, "c": 10.815}, "sites": [["Ba", "2g", 0, 0.5, 0.2551], ["Cu", "1a", 0, 0, 0], ["Cu", "2g", 0, 0.5, 0.6201], ["Al", "1b", 0.5, 0.5, 0], ["Ge", "1c", 0.5, 0.5, 0.5], ["Ge", "1d", 0, 0, 0.5], ["Ge", "2g", 0, 0.5, 0.8665]], "relaxed_in": "r²SCAN", "starting_structure": "a guess, made by putting other elements into a known structure and scaling its cell"}, "values": {"unscreened_plasma_energy_of_free_electrons_eV": 4.19, "least_unscreened_plasma_energy_over_polarisations_eV": 2.3, "polarisation_of_plasmon_and_onset": "across c", "lowest_plasmon_eV": 12.53, "interband_onset_eV": null, "reflectance_percent": {"450 nm": 46, "550 nm": 42, "633 nm": 40, "650 nm": 41}, "permittivity_at_633_nm": {"ε1": 4.0, "ε2": 10}, "dip_in_reflectance": {"wavelength_nm": 620, "reflectance_percent": 39}, "interband_ε2": {"0.5 eV": 57, "0.75 eV": 26, "1 eV": 16, "1.25 eV": 13, "1.5 eV": 11, "2 eV": 10, "3 eV": 15, "5 eV": 7.6}, "colour_CIELAB": {"L*": 71, "a*": 0, "b*": -4, "C*": 4}, "sunlight_absorbed_by_an_opaque_piece_percent": 46, "daylight_through_a_10_nm_film_percent": 34, "width_of_hyperbolic_range_eV": 0.0, "absorption_of_a_small_sphere_in_water_um2_per_um3": {"400 to 700 nm": 15, "700 to 1350 nm": 8.8}, "mean_interband_ε2_from_800_to_2500_nm": 21}, "ground_state": {"method": "r²SCAN", "program": "dft", "energy_above_hull_meV_per_atom": 93, "magnetic_order": "none"}, "notes_on_the_results": {"notes": ["The free electrons' plasma energy is 4.19 eV (4.9 across c and 2.3 along c). The plasmon is given for light polarised across c, where the crystal conducts best. That polarisation's ε₁ first rises through zero at 1.93 eV, but with an ε₂ of 9.2 that is too damped to count as a plasmon. The lowest zero that is sharp, or has little loss, is the plasmon at 12.53 eV.", "Up to 8 eV, the mean ε₂ of the transitions between bands has a local peak of 16 at 2.8 eV. For light polarised across c, the ε₂ of the transitions between bands is already over 1 at 0.3 eV, the lowest energy that is looked at, so no onset is given. A clear window, in which it stays under 1 just above the plasmon, is looked for only where the plasmon lies under 5 eV.", "Between 0.5 and 5 eV, a small sphere of it in water absorbs with its most prominent peak at 1.88 eV, where its cross-section for each volume is 16 μm² per μm³ and ε is −1.3 + 9.4i for the polarisation that absorbs most. By 5 eV that cross-section has risen further, to 67. The sphere's plasmon needs ε₁ near −3.5 and a small ε₂.", "From 3.10 eV to 3.88 eV, ε₁ is negative for one polarisation and positive for another, and that is the widest of several such stretches. But to count as hyperbolic it has to be larger in size than ε₂ in both, and no such range is 0.05 eV wide. Within that stretch it comes nearest at 3.81 eV, where ε is −1.6 + 12i across c and 1.9 + 14i along c."]}, "run_times": {"this_property": ["r²SCAN single point with independent-particle optics (10 atoms, 294 k-points, 147-point k-mesh for the optics, 138 bands, k·p interpolation between the k-points): 68 s on 4 vCPUs (AMD EPYC)."]}}